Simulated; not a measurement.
{"formula": "LiPt2Al", "space_group": "I4/mmm", "property": "electric field gradients and quadrupole couplings", "method": {"name": "r²SCAN", "program": "dft", "known_error": "These runs use's own PAW data, which differ from the ground state's."}, "notes": ["The gradients are for atoms at rest. Vzz is the tensor's principal value of largest size. A coupling is the size of eQVzz/h, for the isotope's tabulated quadrupole moment Q (Stone, IAEA, INDC(NDS)-0833, 2021).", "Spin–orbit coupling is left out, which can move the gradients at and beside Pt. In our tests it moved some heavy elements' by next to nothing, and Bi's in Bi₂Se₃ by over half.", "We haven't compared a gradient at Pt with measurement, so the known error doesn't cover it."], "caution": "Some of these results are doubtful; see the notes after them.", "structure": {"cell": {"a": 4.074, "c": 6.427}, "sites": [["Li", "2a", 0, 0, 0], ["Pt", "4d", 0, 0.5, 0.25], ["Al", "2b", 0, 0, 0.5]], "relaxed_in": "r²SCAN", "starting_structure": "a calculated one from the Open Quantum Materials Database"}, "values": {"sites": {"Li": {"Vzz_1e21_V_per_m2": -0.04}, "Pt": {"Vzz_1e21_V_per_m2": 16.5, "asymmetry": 0.0, "Vzz_axis": "along c"}, "Al": {"Vzz_1e21_V_per_m2": -0.6, "asymmetry": 0.0, "isotope": "27Al", "quadrupole_coupling_size_MHz": 2.13, "highest_NQR_line_MHz": 0.64}}}, "ground_state": {"method": "r²SCAN", "program": "dft", "energy_above_hull_meV_per_atom": 0, "magnetic_order": "none"}, "notes_on_the_results": {"notes": ["By Löwdin's projections in the DFT code, Pt's d orbitals hold 9.14 electrons, and dxy + dx²−y² − (dxz + dyz)/2 − dz² is −0.06, with z along the axis of Vzz. These counts move charge from anions to cations, so they compare only between sites with like neighbours, and to about 0.03 electron. A positive imbalance makes Vzz more positive, but uneven p orbitals, which aren't counted, often outweigh it.", "The gradient at Pt is what is left of large parts that cancel.", "At Li and Al, a coarser mesh of k-points may change the gradient by up to a quarter, or by 0.04 × 10²¹ V/m² where it is small.", "At Li the asymmetry comes out as 0.00, and 7Li's coupling and highest NQR line as 0.034 and 0.017 MHz. Only Vzz is given as a value, and it shows only that the gradient is near zero, since in a metal so small a one may be mostly the k-mesh's noise."]}, "run_times": {"this_property": ["r²SCAN single point with electric field gradients (4 atoms, 27×27×27 k-mesh): 96 s on 4 vCPUs (Intel Xeon).", "r²SCAN single point with electric field gradients on a coarser k-mesh as a check (4 atoms, 20×20×20 k-mesh): 37 s on 4 vCPUs (Intel Xeon).", "r²SCAN single point (4 atoms, 16×16×16 k-mesh): 21 s on 4 vCPUs (Intel Xeon).", "Together these used 10 vCPU-minutes."]}}